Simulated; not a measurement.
{"formula": "GePO3F", "space_group": "P2_1/c", "property": "lattice thermal conductivity", "of": {"temperature_K": 600}, "method": {"name": "the phonons' Boltzmann equation with three-phonon, four-phonon and isotope scattering, and wave-like tunnelling between branches, on forces from r²SCAN+rVV10", "program": "The DFT code, phono3py 4.13 and FourPhonon 1.3, with our own scripts for the force constants", "known_error": "In our tests near 300 K, some in PBEsol, crystals that were too anharmonic for this method or had imaginary modes came out at 0.3 to 4 times the measured value."}, "notes": ["The crystal is taken as perfectly ordered, and any mixing of its elements on one kind of site, as in a solid solution, would usually lower the conductivity, and greatly if their masses differ widely.", "An element's sites are numbered in the order in which the structure lists them.", "Wavevectors q are in the reciprocal axes of the conventional cell.", "The remaining notes are on the crystal's structure and ground state.", "The gap in r²SCAN+rVV10 is typically 20 to 30% too narrow, by our tests."], "caution": "Some of these results are doubtful; see the notes after them.", "structure": {"cell": {"a": 4.5, "b": 12.411, "c": 6.158, "beta": 100.85}, "sites": [["Ge", "4e", -0.0003, 0.133, 0.2981], ["P", "4e", 0.4044, 0.6485, 0.8403], ["O", "4e", 0.2135, 0.7317, 0.6985], ["O", "4e", 0.2344, 0.5812, 0.9838], ["O", "4e", 0.2976, 0.1944, 0.5375], ["F", "4e", 0.4883, 0.5675, 0.6695]], "relaxed_in": "r²SCAN+rVV10", "starting_structure": "a guess, made by putting other elements into another crystal's structure, and relaxing or resizing it with learned potentials"}, "values": {"conductivity_W_per_m_K": null}, "ground_state": {"method": "r²SCAN+rVV10", "program": "dft", "energy_above_hull_meV_per_atom": 0, "magnetic_order": "none"}, "notes_on_the_results": {"notes": ["The conductivity isn't settled, since at 600 K the calculated widths of its phonons are on average 8.1% of their frequencies, and we trust this perturbation theory only up to 8%. Without four-phonon scattering, whose calculated rates are unsure once they are so high, the mean width would be 4.1%. The fitted force constants give no imaginary phonon.", "Much of the heat would pass by tunnelling between modes, which this method overestimates in a crystal of weakly bound layers, chains or molecules. The solution itself came to 1.04 W/(m K), as a mean over directions. That and the figures below may be far off, and count as no values. In our tests, crystals that were too anharmonic mostly came out at 0.4 to 0.9 times their measured conductivities, but CuI at 4 times. The force constants were fitted to the forces in 70 randomly displaced supercells, with Born charges found by perturbation theory with r²SCAN.", "By direction, the solution came to 1.45 W/(m K) along a, 0.72 along b and 0.82 along c, and its principal values are 0.72, 0.72 and 1.69. The lowest lies along b. The lowest isn't settled, since much of it is tunnelling between modes, which this method overestimates across weakly bound layers or chains.", "The heat capacity is 2.58 MJ/(m³ K). In displacements as large as classical thermal motion's, the cubic forces are 19% of the harmonic ones. The strongest bonds set that figure, which says little of a loosely held atom. Over all the modes, most of which carry little heat, the phonons' widths are on average 8.1% of their frequencies, and would be 4.1% without four-phonon scattering. Four-phonon collisions make 38% of the scattering of those that carry the heat.", "Half of the heat is carried by phonons below 52 cm⁻¹, and nine tenths below 380, in a spectrum that reaches 1208 and whose widest gap runs from 609 to 867. Half is carried by free paths of over 3.8 nm, in modes that hold 0.97% of the heat capacity. Half is carried by phonons that are faster than 2.1 km/s, and half by those that live longer than 1.8 ps. These medians follow whichever modes still carry the heat, so more scattering can raise them.", "By frequency, in steps of 100 cm⁻¹ from zero, the shares of the heat are 75, 7, 7, 3, 2 and 2%, with 3% above 600. By branch, counted from the lowest at each wavevector, the first 6 carry 14, 12, 21, 6, 11 and 5%, and the other 66 together 33%.", "These are the 8 modes with the largest shares of the heat on this mesh of 231 wavevectors, each with its number of equivalent wavevectors, its frequency, speed and lifetime, and their joint share: branch 3 at q = (1/11, 0, 0), ×2, 38 cm⁻¹, 5.3 km/s, 9.7 ps, 7.1%; branch 3 at q = (0, 0, 1/7), ×2, 30 cm⁻¹, 4.6 km/s, 7.8 ps, 5.2%; branch 5 at q = (1/11, 1/3, 0), ×4, 47 cm⁻¹, 3.9 km/s, 3.1 ps, 2.8%; branch 5 at q = (1/11, 1/3, 1/7), ×4, 67 cm⁻¹, 4.5 km/s, 2.6 ps, 2.5%; branch 3 at q = (1/11, 0, −1/7), ×2, 31 cm⁻¹, 3.7 km/s, 5.5 ps, 2.2%; branch 1 at q = (0, 0, 1/7), ×2, 17 cm⁻¹, 2.2 km/s, 13 ps, 2.0%; branch 1 at q = (1/11, 0, 0), ×2, 16 cm⁻¹, 2.4 km/s, 14 ps, 1.9%; branch 3 at q = (0, 1/3, 0), ×2, 29 cm⁻¹, 3.0 km/s, 5.1 ps, 1.8%. The modes nearest Γ also stand for the longer waves that the mesh misses, so their shares, and those of the lowest frequencies, depend on the mesh. The four-phonon rates are sampled at random, so the lifetime and share of a mode that is scattered mostly that way can be far off.", "It would be 52% higher without four-phonon scattering, the same with one isotope of each element, and the same by relaxation times. Tunnelling between modes gives 41% of it, or 0.43 W/(m K), which is left out of the shares of the heat above. Our own correction for the longest sound waves, which phono3py's mesh samples poorly, gives 9% of the conductivity. In grains of 100 nm, whose walls scatter every phonon, it is 0.98 W/(m K), or 94% as much. That includes 0.43 W/(m K) of tunnelling, which was calculated again with the walls' scattering added to the modes' widths. Of the heat in those grains, tunnelling aside, half is carried below 58 cm⁻¹ and nine tenths below 391, and the lowest three branches carry 42%. Tunnelling isn't calculated again for the mean values without four-phonon scattering and with one isotope of each element, but is held at 0.43 W/(m K).", "By the fitted force constants, the lowest optical mode at Γ is 42 cm⁻¹, with 46% of its kinetic energy on Ge, 31% on O (16% on O1 and 12% on O3) and 16% on P; and the lowest mode of the waves that double the cell, at q = (0, 1/2, 0), is 32 cm⁻¹, moving the atoms mostly along a, with 45% of its kinetic energy on Ge, 26% on O (10% on O1), 17% on P and 11% on F. Under 40 cm⁻¹ the fit can be off by tens of cm⁻¹, and can hide a weak instability. A mode can be low because its atoms are heavy, so these shares needn't show which atom is held most loosely.", "At 600 K its phonons are strongly damped. Heat then also shifts their frequencies, which is left out, and can change the value by a third or more.", "A separate calculation of its harmonic spectrum, by frozen waves, found no imaginary mode at its own wavevectors."]}, "run_times": {"this_property": ["Drawing of randomly displaced supercells: 2 s on 4 vCPUs (AMD EPYC).", "r²SCAN+rVV10 single point, 68 runs: from 5 s (72 atoms, 3 k-points) to 26 s (72 atoms, 12 k-points) on 16 vCPUs, summing to 14 min.", "r²SCAN+rVV10 single point, 6 runs (72 atoms, 2 k-points): 12 to 18 s each on 4 vCPUs (AMD EPYC), summing to 98 s.", "r²SCAN DFPT permittivity and Born charges with their ground state (24 atoms, 30 k-points, further k-points of its own for the field's response): 19 s on 16 vCPUs (AMD EPYC).", "phono3py and FourPhonon, phonon Boltzmann transport with three-phonon scattering and randomly sampled four-phonon processes, after a fit of force constants to given forces (24 atoms, 231 three-phonon q-points): 6.8 min on 16 vCPUs (Intel Xeon).", "Together these used 5.7 vCPU-hours."]}}